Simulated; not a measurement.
{"formula": "ZnS", "space_group": "R3m", "property": "relaxed structure and formation energy", "method": {"name": "r²SCAN", "program": "dft", "known_error": "On compounds other than oxides and halides in our tests, it missed measured formation enthalpies by 0.06 eV per atom and volumes by 1.6% on average. Its competing phases and elements may have used any of our builds. Put on one zero, their energies agreed within 0.13 meV per atom in nine of ten, but about one magnetic run in fifty ended in another state."}, "notes": ["A learned potential took the relaxation's first steps, and DFT finished it. No distortion of lower symmetry was looked for, except any that an order of spins or orbitals brings, so the crystal may be unstable against one.", "The hull is built from a list of measured and predicted phases of these elements, in the same method. Most of those were relaxed by a learned potential and then loosely by DFT, which in a few left the potential's cell as it was.", "A label such as Zn1 counts that element's sites, in the structure's order.", "The formation energy is relative to hcp Zn and orthorhombic S₈.", "The gap in r²SCAN is typically 20 to 30% too narrow, by our tests."], "structure": {"cell": {"a": 3.81, "c": 168.144}, "sites": [["Zn", "3a", 0, 0, 0], ["Zn", "3a", 0, 0, 0.0371], ["Zn", "3a", 0, 0, 0.0741], ["Zn", "3a", 0, 0, 0.1297], ["Zn", "3a", 0, 0, 0.1667], ["Zn", "3a", 0, 0, 0.2222], ["Zn", "3a", 0, 0, 0.2593], ["Zn", "3a", 0, 0, 0.3148], ["Zn", "3a", 0, 0, 0.3889], ["Zn", "3a", 0, 0, 0.4445], ["Zn", "3a", 0, 0, 0.5186], ["Zn", "3a", 0, 0, 0.5741], ["Zn", "3a", 0, 0, 0.6297], ["Zn", "3a", 0, 0, 0.6852], ["Zn", "3a", 0, 0, 0.7593], ["Zn", "3a", 0, 0, 0.8149], ["Zn", "3a", 0, 0, 0.8704], ["Zn", "3a", 0, 0, 0.9445], ["S", "3a", 0, 0, 0.0232], ["S", "3a", 0, 0, 0.0603], ["S", "3a", 0, 0, 0.1158], ["S", "3a", 0, 0, 0.1528], ["S", "3a", 0, 0, 0.2084], ["S", "3a", 0, 0, 0.2454], ["S", "3a", 0, 0, 0.301], ["S", "3a", 0, 0, 0.375], ["S", "3a", 0, 0, 0.4306], ["S", "3a", 0, 0, 0.5047], ["S", "3a", 0, 0, 0.5602], ["S", "3a", 0, 0, 0.6158], ["S", "3a", 0, 0, 0.6713], ["S", "3a", 0, 0, 0.7454], ["S", "3a", 0, 0, 0.801], ["S", "3a", 0, 0, 0.8565], ["S", "3a", 0, 0, 0.9306], ["S", "3a", 0, 0, 0.9861]], "relaxed_in": "r²SCAN", "before_relaxation": {"source": "a calculated one from the Materials Project", "space_group": "R3m", "cell": {"a": 3.876, "c": 169.514}, "sites": [["Zn", "3a", 0, 0, 0], ["Zn", "3a", 0, 0, 0.037], ["Zn", "3a", 0, 0, 0.0741], ["Zn", "3a", 0, 0, 0.1296], ["Zn", "3a", 0, 0, 0.1667], ["Zn", "3a", 0, 0, 0.2222], ["Zn", "3a", 0, 0, 0.2593], ["Zn", "3a", 0, 0, 0.3148], ["Zn", "3a", 0, 0, 0.3889], ["Zn", "3a", 0, 0, 0.4444], ["Zn", "3a", 0, 0, 0.5185], ["Zn", "3a", 0, 0, 0.5741], ["Zn", "3a", 0, 0, 0.6296], ["Zn", "3a", 0, 0, 0.6852], ["Zn", "3a", 0, 0, 0.7593], ["Zn", "3a", 0, 0, 0.8148], ["Zn", "3a", 0, 0, 0.8704], ["Zn", "3a", 0, 0, 0.9444], ["S", "3a", 0, 0, 0.0232], ["S", "3a", 0, 0, 0.0602], ["S", "3a", 0, 0, 0.1158], ["S", "3a", 0, 0, 0.1528], ["S", "3a", 0, 0, 0.2084], ["S", "3a", 0, 0, 0.2454], ["S", "3a", 0, 0, 0.3009], ["S", "3a", 0, 0, 0.375], ["S", "3a", 0, 0, 0.4306], ["S", "3a", 0, 0, 0.5047], ["S", "3a", 0, 0, 0.5602], ["S", "3a", 0, 0, 0.6158], ["S", "3a", 0, 0, 0.6713], ["S", "3a", 0, 0, 0.7454], ["S", "3a", 0, 0, 0.8009], ["S", "3a", 0, 0, 0.8565], ["S", "3a", 0, 0, 0.9306], ["S", "3a", 0, 0, 0.9861]]}}, "values": {"formation_energy_eV_per_atom": -0.981, "energy_above_hull_meV_per_atom": 0, "cohesive_energy_eV_per_atom": 3.19, "band_gap_eV": 2.72, "gap_is_direct": true, "least_direct_gap_eV": 2.72, "density_g_per_cm3": 4.13, "volume_Å3_per_atom": 19.57, "magnetic_order": "none", "dimensions_of_bonding": 3, "is_polar": true, "nearest_neighbours_Å": {"Zn–S": 2.33}, "neighbours": {"Zn1, Zn2, Zn3, Zn4, Zn5, Zn6, Zn7, Zn8, Zn9, Zn10, Zn11, Zn12, Zn13, Zn14, Zn15, Zn16, Zn17 and Zn18": "4 S at 2.33 to 2.34 Å [ZnS₄ tetrahedron]", "S1, S2, S3, S4, S5, S6, S7, S8, S9, S10, S11, S12, S13, S14, S15, S16, S17 and S18": "4 Zn at 2.33 to 2.34 Å"}, "shortest_distances_of_other_pairs_Å": {"Zn–Zn": 3.81}, "lowest_mixture_of_other_formulas": [{"formula": "ZnS2", "space_group": "Pa-3", "share_of_atoms": 0.75, "formation_energy_eV_per_atom": -0.51, "structure_is_from": "the Materials Project"}, {"formula": "Zn", "share_of_atoms": 0.25}], "energy_above_that_mixture_meV_per_atom": -599}, "measured": ["Measured on ZnS (β, F-43m): band gap 3.6 eV (0 K).", "Measured on ZnS (β, zincblende, F-43m): band gap 3.84 eV.", "Measured on ZnS (phase not stated): band gap 3.8 eV (direct).", "Measured on ZnS (sphalerite, F-43m): band gap 3.8 eV (p-type).", "Measured on ZnS (phase not stated): band gap 3.6 eV (300 K).", "Measured on ZnS (phase not stated): cohesive energy 3.18 eV per atom (bulk 3D crystal).", "Measured on ZnS (sphalerite, F-43m): cohesive energy 3.17 eV per atom.", "Measured on ZnS (phase not stated): cohesive energy 3.16 eV per atom.", "Measured on ZnS (phase not stated): density 4.079 g/cm³ (300 K).", "Measured on ZnS (phase not stated): density 4.1 g/cm³ (Ag-activated, small amount).", "Measured on ZnS (wurtzite 2H, P63mc): density 4.09 g/cm³ (X-ray density).", "Measured on ZnS (F-43m): formation enthalpy -206.1 kJ/mol.", "Measured on ZnS (zinc blende, F-43m): formation enthalpy -203 kJ/mol (298 K).", "Measured on ZnS (phase not stated): formation enthalpy -205.98 kJ/mol (298.15 K).", "Measured: volume 19.78 Å³/atom (diffraction)."], "notes_on_the_results": {"notes": ["Through its 4 S, each Zn shares corners with 12 Zn (Zn–S–Zn 109 to 110°).", "Another structure of this formula, a measured one (COD 9000107) in space group F-43m, lies 1 meV per atom below the crystal, which counts as a tie, and has nearly the same volume.", "No moments survive from a start with parallel spins.", "The band gap is direct, at Γ."]}, "run_times": {"relaxation_and_ground_state": ["The learned potential PET-MAD, first guess at the structure, which DFT may not use (36 atoms): 11 s on 4 vCPUs (Intel Xeon).", "r²SCAN single point, 2 runs (36 atoms): 9 s (100 k-points) and 16 s (49 k-points, spin-polarised) on 16 vCPUs (AMD EPYC).", "r²SCAN relaxation (36 atoms, 49 k-points, 4 steps): 14 s on 16 vCPUs (AMD EPYC).", "r²SCAN single point with band energies, 2 runs (36 atoms, 49 k-points): 14 s (bands at 6 k-points) and 20 s (bands at 24 k-points) on 16 vCPUs.", "Together these used 20 vCPU-minutes."]}}